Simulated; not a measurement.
{"formula": "CuNb2Te4", "space_group": "P3m1", "property": "relaxed structure and formation energy", "method": {"name": "r²SCAN+rVV10", "program": "dft", "known_error": "On layered crystals in our tests, it missed measured formation enthalpies by 0.08 eV per atom and volumes by 1.9% on average. Its competing phases and elements may have used any of our builds. Put on one zero, their energies agreed within 0.13 meV per atom in nine of ten, but about one magnetic run in fifty ended in another state."}, "notes": ["A learned potential took the relaxation's first steps, and DFT finished it. No distortion of lower symmetry was looked for, except any that an order of spins or orbitals brings, so the crystal may be unstable against one.", "The values with spin–orbit coupling rest on a further run, with no atom moved. All the others leave it out.", "The hull is built from a list of measured and predicted phases of these elements, in the same method. Most of those were relaxed by a learned potential and then loosely by DFT, which in a few left the potential's cell as it was.", "In our tests the cohesive energies of 22 transition metals missed by 0.4 eV per atom on average, and a compound carries its elements' errors in proportion.", "The states at the Fermi level are averaged over about 0.1 eV.", "A label such as Nb1 counts that element's sites, in the structure's order.", "The formation energy is relative to fcc Cu, bcc Nb and trigonal Te."], "structure": {"cell": {"a": 3.765, "c": 14.209}, "sites": [["Cu", "1a", 0, 0, 0], ["Nb", "1a", 0, 0, 0.2159], ["Nb", "1b", "1/3", "2/3", 0.7017], ["Te", "1a", 0, 0, 0.5772], ["Te", "1a", 0, 0, 0.8259], ["Te", "1b", "1/3", "2/3", 0.0909], ["Te", "1b", "1/3", "2/3", 0.3417]], "relaxed_in": "r²SCAN+rVV10", "before_relaxation": {"source": "a guess, made by putting other elements into a known structure and scaling its cell", "space_group": "P3m1", "cell": {"a": 3.748, "c": 14.73}, "sites": [["Cu", "1a", 0, 0, 0], ["Nb", "1a", 0, 0, 0.2171], ["Nb", "1b", "1/3", "2/3", 0.7124], ["Te", "1a", 0, 0, 0.5955], ["Te", "1a", 0, 0, 0.8321], ["Te", "1b", "1/3", "2/3", 0.0957], ["Te", "1b", "1/3", "2/3", 0.3351]]}}, "values": {"formation_energy_eV_per_atom": -0.42, "energy_above_hull_meV_per_atom": 49, "cohesive_energy_eV_per_atom": 4.38, "band_gap_eV": 0.0, "states_at_fermi_level_per_eV_per_atom": 0.48, "unenhanced_sommerfeld_coefficient_mJ_per_K2_per_mol_of_atoms": 1.13, "density_g_per_cm3": 7.23, "volume_Å3_per_atom": 24.92, "magnetic_order": "none", "list_of_orders": [{"order": "parallel spins (0.2 μB on Nb)", "energy_meV_per_magnetic_atom": -6.4}, {"order": "spins opposed in all of the Nb2–Nb2 pairs at 14.21 Å (0.2 μB on Nb)", "energy_meV_per_magnetic_atom": -5.9}, {"order": "no moments", "energy_meV_per_magnetic_atom": 0}], "formation_energy_with_spin_orbit_eV_per_atom": -0.413, "band_gap_with_spin_orbit_eV": 0.0, "states_at_fermi_level_with_spin_orbit_per_eV_per_atom": 0.48, "dimensions_of_bonding": 2, "is_polar": true, "nearest_neighbours_Å": {"Cu–Te": 2.47, "Nb–Te": 2.8}, "neighbours": {"Cu": "4 Te (1 at 2.47 and 3 at 2.53 Å) and 1 Nb at 3.07 Å [CuTe₄ tetrahedron, angles 96 to 121°]", "Nb1": "6 Te at 2.81 Å and 1 Cu at 3.07 Å [NbTe₆ trigonal prism]", "Nb2": "6 Te at 2.80 Å [NbTe₆ trigonal prism]", "Te1 and Te4": "3 Nb at 2.80 to 2.81 Å", "Te2": "1 Cu at 2.47 Å and 3 Nb at 2.80 Å", "Te3": "3 Cu at 2.53 Å and 3 Nb at 2.81 Å"}, "shortest_distances_of_other_pairs_Å": {"Cu–Cu": 3.76, "Nb–Nb": 3.76}, "lowest_mixture_of_other_formulas": [{"formula": "NbTe2", "space_group": "C2/m", "share_of_atoms": 0.857, "formation_energy_eV_per_atom": -0.547, "structure_is_from": "the Materials Project"}, {"formula": "Cu", "share_of_atoms": 0.143}], "energy_above_that_mixture_meV_per_atom": 49}, "notes_on_the_results": {"notes": ["Through its 4 Te, Cu shares a face with 1 Nb, and corners with 6 Cu (Cu–Te–Cu 96°) and 9 Nb. Through its 6 Te, Nb1 shares a face with 1 Cu, edges with 6 Nb, and corners with 6 Cu. Through its 6 Te, Nb2 shares edges with 6 Nb, and corners with 3 Cu.", "The strongest bonds, judged by their lengths, form layers, and the shortest contact between those is Te–Te at 3.99 Å.", "Another structure of this formula, one from the Materials Project in space group Pm, lies 31 meV per atom below the crystal. That structure has a formation energy of −0.451 eV per atom and 24.5 Å³ per atom, and is listed with 7 atoms in its primitive cell. On its own mesh of k-points, that structure's gap is zero in r²SCAN+rVV10.", "This is the lowest state found from six collinear starts. The list's distances and energies, per magnetic atom, are from rougher runs with fewer k-points, on the structure relaxed from parallel spins. With the two compared states relaxed and with the full k-points, none of them keeps its moments. The atoms that count as magnetic here are half of the Nb."]}, "run_times": {"relaxation_and_ground_state": ["The learned potential PET-MAD, first guess at the structure, which DFT may not use (7 atoms): 10 s on 4 vCPUs (AMD EPYC).", "r²SCAN+rVV10 single point, 7 runs (7 atoms): from 7 s (288 k-points, light settings) to 28 s (225 k-points, spin-polarised, light settings) on 4 vCPUs, summing to 2.2 min.", "r²SCAN+rVV10 single point, 3 runs (14 atoms, spin-polarised, light settings): from 15 s (144 k-points) to 29 s (150 k-points) on 16 vCPUs, summing to 64 s.", "r²SCAN+rVV10 relaxation, 8 runs: from 15 s (7 atoms, 768 k-points, 4 steps) to 78 s (14 atoms, 384 k-points, spin-polarised, 3 steps) on 16 vCPUs, summing to 5.5 min.", "r²SCAN+rVV10 single point with band energies (7 atoms, 324 k-points, bands at 178 k-points): 10 s on 16 vCPUs (AMD EPYC).", "r²SCAN+rVV10 single point with density of states (7 atoms, 144 k-points, 1,152-point k-mesh for the density of states): 10 s on 16 vCPUs (AMD EPYC).", "r²SCAN+rVV10+SOC single point with density of states (7 atoms, 144 k-points, 1,152-point k-mesh for the density of states): 17 s on 16 vCPUs (AMD EPYC).", "Together these used 2.1 vCPU-hours."]}}